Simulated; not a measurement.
{"formula": "Cd3O2F2", "space_group": "P2_1/c", "property": "spin–orbit splittings at the band edges", "method": {"name": "r²SCAN with spin–orbit coupling", "program": "dft", "known_error": "In our tests on 11 semiconductors with no atom heavier than tellurium, r²SCAN's split-off energies were typically 5% under the measured ones (in Carrier and Wei, arXiv:cond-mat/0403409), while its gaps are usually too narrow, and its spin splittings have had only one test against measurement (Sakano et al., arXiv:1205.3005)."}, "notes": ["The bands, and so the gap, were made self-consistent with spin–orbit coupling, with no atom moved.", "The crystal has an inversion, which with time reversal keeps every level twofold, so no band's spins are split.", "Coordinates of k are in the reciprocal axes of the conventional cell.", "The remaining notes are on the crystal's structure and ground state.", "The gap of an oxide of Zn, Cd, In or tetravalent Sn in r²SCAN is often half the real one."], "structure": {"cell": {"a": 6.295, "b": 6.309, "c": 6.178, "beta": 118.66}, "sites": [["Cd", "2a", 0, 0, 0], ["Cd", "4e", 0.3329, 0.0687, 0.7156], ["O", "4e", 0.3416, 0.1201, 0.0797], ["F", "4e", 0.102, 0.6518, 0.9029]], "relaxed_in": "r²SCAN", "starting_structure": "a calculated one, made by putting other elements into a structure from the Materials Project or the Crystallography Open Database and relaxing it with the learned potential PET-OMat"}, "values": {"r²SCAN_gap_without_the_coupling_eV": 1.35, "r²SCAN_gap_with_the_coupling_eV": 1.34, "valence_top_at": "near k = (0.47, 0.31, −0.21)", "conduction_bottom_at": "Γ", "valence_spin_splitting_meV": 0, "valence_spin_splitting_coefficient_α_eV_Å": 0, "conduction_spin_splitting_meV": 0, "conduction_spin_splitting_coefficient_α_eV_Å": 0}, "ground_state": {"method": "r²SCAN", "program": "dft", "energy_above_hull_meV_per_atom": 67, "magnetic_order": "none"}, "notes_on_the_results": {"notes": ["Without the coupling, neither edge is a threefold level that lies clear of the other bands, so no split-off energy is given."]}, "run_times": {"this_property": ["r²SCAN+SOC single point with band energies (14 atoms, 48 k-points, with a search for the band edges over many further k-points): 28 s on 16 vCPUs (Intel Xeon)."]}}